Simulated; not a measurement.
{"formula": "Rb3LiS2", "space_group": "Ibam", "property": "relaxed structure and formation energy", "method": {"name": "r²SCAN+rVV10", "program": "dft"}, "notes": ["A learned potential took the relaxation's first steps, and DFT finished it. No distortion of lower symmetry was looked for, except any that an order of spins or orbitals brings, so the crystal may be unstable against one.", "The hull is built from a list of measured and predicted phases of these elements, in the same method. Most of those were relaxed by a learned potential and then loosely by DFT, which in a few left the potential's cell as it was.", "A label such as Rb1 counts that element's sites, in the structure's order.", "The formation energy is relative to bcc Rb, bcc Li and orthorhombic S₈.", "Our list of phases has no other structure of this formula, so none was compared.", "The gap in r²SCAN+rVV10 is typically 20 to 30% too narrow, by our tests."], "structure": {"cell": {"a": 7.77, "b": 13.946, "c": 6.647}, "sites": [["Rb", "4a", 0, 0, 0.25], ["Rb", "8j", 0.1967, 0.3264, 0], ["Li", "4b", 0.5, 0, 0.25], ["S", "8j", 0.1926, 0.5974, 0]], "relaxed_in": "r²SCAN+rVV10", "before_relaxation": {"source": "a calculated one from the Alexandria database", "space_group": "Ibam", "cell": {"a": 7.953, "b": 14.14, "c": 6.764}, "sites": [["Rb", "4a", 0, 0, 0.25], ["Rb", "8j", 0.1846, 0.3238, 0], ["Li", "4b", 0.5, 0, 0.25], ["S", "8j", 0.1933, 0.5962, 0]]}}, "values": {"formation_energy_eV_per_atom": -1.251, "energy_above_hull_meV_per_atom": 69, "cohesive_energy_eV_per_atom": 2.96, "band_gap_eV": 2.42, "gap_is_direct": false, "least_direct_gap_eV": 2.48, "density_g_per_cm3": 3.02, "volume_Å3_per_atom": 30.01, "magnetic_order": "none", "dimensions_of_bonding": 3, "is_polar": false, "nearest_neighbours_Å": {"Li–S": 2.62, "Rb–S": 3.21}, "neighbours": {"Rb1": "4 S at 3.21 Å [RbS₄, with angles of 84, 118 and 130°]", "Rb2": "4 S (1 at 3.21, 1 at 3.31 and 2 at 3.49 Å) and 2 Li at 3.31 Å [RbS₄, with angles of 84, 107, 124 and 145°; 1 more S at 3.78 Å]", "Li": "4 S at 2.62 Å [LiS₄ tetrahedron, angles 101 to 117°]", "S": "2 Li at 2.62 Å (79° apart) and 6 Rb (3 at 3.21, 1 at 3.31 and 2 at 3.49 Å)"}, "shortest_distances_of_other_pairs_Å": {"Rb–Rb": 3.32, "Li–Li": 3.32}, "lowest_mixture_of_other_formulas": [{"formula": "Rb2S", "space_group": "Fm-3m", "share_of_atoms": 0.5, "formation_energy_eV_per_atom": -1.227, "structure_is_from": "the Materials Project"}, {"formula": "RbLiS", "space_group": "P4/nmm", "share_of_atoms": 0.5, "formation_energy_eV_per_atom": -1.412, "structure_is_from": "the Materials Project"}], "energy_above_that_mixture_meV_per_atom": 69}, "notes_on_the_results": {"notes": ["Through its 4 S, Li shares edges with 2 Li. That count leaves out Rb.", "No moments survive from a start with parallel spins.", "The band gap is indirect, from the zone-boundary point k = (0.5, 0.5, 0) to Γ. The least direct gap lies at Γ. Here k is in the reciprocal axes of the conventional cell."], "on_the_method": {"known_error": "On compounds with a large volume per atom in our tests, it missed measured formation enthalpies by 0.06 eV per atom and volumes by 1.7% on average. Its competing phases and elements may have used any of our builds. Put on one zero, their energies agreed within 0.13 meV per atom in nine of ten, but about one magnetic run in fifty ended in another state."}}, "run_times": {"relaxation_and_ground_state": ["The learned potential PET-MAD, first guess at the structure, which DFT may not use (12 atoms): 12 s on 4 vCPUs (AMD EPYC).", "r²SCAN+rVV10 single point, 2 runs (12 atoms): 13 s (120 k-points) and 22 s (32 k-points, spin-polarised) on 4 vCPUs (Intel Xeon).", "r²SCAN+rVV10 relaxation (12 atoms, 32 k-points, 5 steps): 6 s on 16 vCPUs (Intel Xeon).", "r²SCAN+rVV10 single point with band energies (12 atoms, 32 k-points, bands at 61 k-points): 7 s on 16 vCPUs (Intel Xeon).", "r²SCAN+rVV10 single point with band energies (12 atoms, 32 k-points, bands at 18 k-points): 13 s on 4 vCPUs (Intel Xeon).", "Together these used 7.5 vCPU-minutes."]}}